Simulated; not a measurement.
{"formula": "Y3Mg4S8", "space_group": "C2/m", "property": "relaxed structure and formation energy", "method": {"name": "r²SCAN", "program": "dft", "known_error": "On compounds other than oxides and halides in our tests, it missed measured formation enthalpies by 0.06 eV per atom and volumes by 1.6% on average. Its competing phases and elements may have used any of our builds. Put on one zero, their energies agreed within 0.13 meV per atom in nine of ten, but about one magnetic run in fifty ended in another state."}, "notes": ["A learned potential took the relaxation's first steps, and DFT finished it. No distortion of lower symmetry was looked for, except any that an order of spins or orbitals brings, so the crystal may be unstable against one.", "The hull is built from a list of measured and predicted phases of these elements, in the same method. Most of those were relaxed by a learned potential and then loosely by DFT, which in a few left the potential's cell as it was.", "In our tests the cohesive energies of 22 transition metals missed by 0.4 eV per atom on average, and a compound carries its elements' errors in proportion.", "The states at the Fermi level are averaged over about 0.1 eV.", "A label such as Y1 counts that element's sites, in the structure's order.", "The formation energy is relative to hcp Y (ferromagnetic in r²SCAN, unlike the real metal; the moments lower that metal by about 40 meV per Y atom), hcp Mg and orthorhombic S₈.", "Our list of phases has no other structure of this formula, so none was compared."], "structure": {"cell": {"a": 10.739, "b": 10.754, "c": 7.591, "beta": 134.6}, "sites": [["Y", "2a", 0, 0, 0], ["Y", "4f", 0.25, 0.25, 0.5], ["Mg", "2b", 0, 0.5, 0], ["Mg", "2d", 0, 0.5, 0.5], ["Mg", "4e", 0.25, 0.25, 0], ["S", "4g", 0, 0.2558, 0], ["S", "4h", 0, 0.2575, 0.5], ["S", "4i", 0.2593, 0, 0.5101], ["S", "4i", 0.2655, 0, 0.021]], "relaxed_in": "r²SCAN", "before_relaxation": {"source": "a calculated one from the Alexandria database", "space_group": "C2/m", "cell": {"a": 10.783, "b": 10.795, "c": 7.62, "beta": 134.57}, "sites": [["Y", "2a", 0, 0, 0], ["Y", "4f", 0.25, 0.25, 0.5], ["Mg", "2b", 0, 0.5, 0], ["Mg", "2d", 0, 0.5, 0.5], ["Mg", "4e", 0.25, 0.25, 0], ["S", "4g", 0, 0.2558, 0], ["S", "4h", 0, 0.2573, 0.5], ["S", "4i", 0.2587, 0, 0.5098], ["S", "4i", 0.2659, 0, 0.0215]]}}, "values": {"formation_energy_eV_per_atom": -1.935, "energy_above_hull_meV_per_atom": 73, "cohesive_energy_eV_per_atom": 4.79, "band_gap_eV": 0.0, "states_at_fermi_level_per_eV_per_atom": 0.15, "unenhanced_sommerfeld_coefficient_mJ_per_K2_per_mol_of_atoms": 0.35, "density_g_per_cm3": 3.3, "volume_Å3_per_atom": 20.81, "magnetic_order": "none", "dimensions_of_bonding": 3, "is_polar": false, "nearest_neighbours_Å": {"Mg–S": 2.59, "Y–S": 2.69}, "neighbours": {"Y1": "6 S (2 at 2.74, 2 at 2.75 and 2 at 2.76 Å) [YS₆ octahedron, angles 86 to 94°]", "Y2": "6 S (4 at 2.69 and 2 at 2.70 Å) [YS₆ octahedron]", "Mg1 and Mg2": "6 S at 2.59 to 2.65 Å [MgS₆ octahedron, angles 87 to 93°]", "Mg3": "6 S (4 at 2.69 and 2 at 2.70 Å) [MgS₆ octahedron, angles 86 to 94°]", "S1": "3 Mg (1 at 2.63 and 2 at 2.69 Å) and 3 Y (2 at 2.70 and 1 at 2.75 Å)", "S2": "3 Mg (1 at 2.61 and 2 at 2.70 Å) and 2 Y at 2.69 Å", "S3": "2 Mg at 2.64 and 2.65 Å and 3 Y (2 at 2.69 and 1 at 2.76 Å)", "S4": "4 Mg (1 at 2.59, 1 at 2.63 and 2 at 2.69 Å) and 1 Y at 2.74 Å"}, "shortest_distances_of_other_pairs_Å": {"Y–Mg": 3.8, "Mg–Mg": 3.8, "Y–Y": 3.81}, "lowest_mixture_of_other_formulas": [{"formula": "MgS", "space_group": "Fm-3m", "share_of_atoms": 0.533, "formation_energy_eV_per_atom": -1.677, "structure_is_from": "the Materials Project"}, {"formula": "Y3S4", "space_group": "C2/m", "share_of_atoms": 0.467, "formation_energy_eV_per_atom": -2.388, "structure_is_by_analogy": true}], "energy_above_that_mixture_meV_per_atom": 73}, "notes_on_the_results": {"notes": ["Through its 6 S, Y1 shares edges with 4 Y and 6 Mg, and corners with 6 Mg. Through its 6 S, Y2 shares edges with 2 Y and 8 Mg, and corners with 6 Y (Y–S–Y 177°). Through its 6 S, Mg1 shares edges with 4 Y and 6 Mg, and corners with 6 Y. Through its 6 S, Mg2 shares edges with 6 Y and 6 Mg. Through its 6 S, Mg3 shares edges with 6 Y and 4 Mg, and corners with 6 Mg (Mg–S–Mg 175 to 177°).", "No lower state came from starting with parallel spins. The first, coarse run had moments, which died in the relaxation."]}, "run_times": {"relaxation_and_ground_state": ["The learned potential PET-MAD, first guess at the structure, which DFT may not use (15 atoms): 11 s on 4 vCPUs (AMD EPYC).", "r²SCAN single point (15 atoms, 3×3×3 k-mesh, spin-polarised): 13 s on 4 vCPUs (AMD EPYC).", "r²SCAN single point, 4 runs (15 atoms): from 6 s (5×5×5 k-mesh, light settings) to 11 s (300 k-points) on 16 vCPUs (AMD EPYC), summing to 34 s.", "r²SCAN relaxation, 2 runs (15 atoms, 5×5×5 k-mesh, spin-polarised, 4 steps): 15 to 18 s each on 16 vCPUs (AMD EPYC).", "r²SCAN single point with band energies (15 atoms, 144 k-points, bands at 239 k-points): 20 s on 16 vCPUs (AMD EPYC).", "Together these used 25 vCPU-minutes."]}}